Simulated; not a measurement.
{"material": "amorphous Si₀.₇Al₀.₃O₀.₇₄N₀.₇₄ on monolayer MoS₂", "family": "amorphous insulators on monolayer channels", "design": {"channel": "MoS2", "host": "Si", "guest": "Al", "share": 0.3, "nitrogen": 0.5}, "what": "one cell of amorphous Si₀.₇Al₀.₃O₀.₇₄N₀.₇₄", "formula": "Al15N37O37Si35", "method": "Quenched from the melt with the learned potential PET-MAD, which also gave the vibrations, and relaxed with its cell in r²SCAN (our DFT code). The gap with vibrations is from one snapshot, so its difference from the gap at rest is noisy. A gap is at Γ. It passes over one filled level for every 20 anions, and up to as many empty ones that are spread over fewer than ten atoms. The optical permittivity is from r²SCAN in VASP.", "check_against_measurements": {"summary": "This method failed its check, against 20 barriers for holes by photoemission on MoS₂ and WS₂ of one or more layers. A change of insulator was 1.31 eV off (root mean square), where 0.5 was allowed and predicting no change gives 1.28. The values were 1.0 eV off, and the worst, one each of TiO₂ and ZnO, 2.5 eV. Three changes of channel on silica were 0.95 eV off, against 0.57. Six conduction edges by internal photoemission were from 0.4 eV too low to 1.4 eV too high. These figures are from before hydrogen was tethered to the anions in the melt. The channel's gap, which the barrier for electrons subtracts, is unchecked, as are the density, the permittivity and the bonds.", "properties": {}}, "caveats": ["By our own rule, a cell is partly crystallised if its cations' strongest Bragg peak is over half a perfect crystal's. Glassy ones have 0.15 to 0.4 of it, and some lie between.", "The hybrid's gaps of these glasses can miss those of real films by about 2 eV either way. Silica's is 9.9 eV against a measured 8.9 (Afanas'ev and Stesmans, 2000)."], "quench_ps": 13.8, "partly_crystallised": false, "density_g_cm3": 2.72, "optical_permittivity_zz": 3.065, "gap_ev": {"r2scan": 3.773, "hse06": 4.692, "dielectric_dependent_pbe0": 6.124, "dielectric_dependent_pbe0_with_vibrations": 5.758}, "cations": {"Al": {"anions_around": 4.533, "median_bond_angstrom": 1.874}, "Si": {"anions_around": 3.971, "median_bond_angstrom": 1.699}}, "largest_force_left_ev_angstrom": 0.031, "structure_from_learned_potential": {"lattice_angstrom": [[11.547, 0.0, 0.0], [0.0, 11.547, 0.0], [0.0, 0.0, 11.547]], "sites_fractional": [["Si", 0.5118, 0.3345, 0.823], ["N", 0.5503, 0.2155, 0.7408], ["N", 0.4304, 0.8978, 0.0847], ["O", 0.0754, 0.7726, 0.9296], ["N", 0.957, 0.3734, 0.0785], ["O", 0.2754, 0.0596, 0.4745], ["N", 0.1017, 0.8073, 0.7153], ["Si", 0.1841, 0.2642, 0.3591], ["N", 0.7521, 0.3592, 0.3604], ["O", 0.0501, 0.7551, 0.2962], ["O", 0.4322, 0.0642, 0.8856], ["N", 0.4287, 0.6573, 0.4133], ["N", 0.6195, 0.3651, 0.9192], ["N", 0.6807, 0.803, 0.048], ["Si", 0.524, 0.5901, 0.7989], ["N", 0.2637, 0.7098, 0.0793], ["Si", 0.7693, 0.7131, 0.4672], ["Si", 0.1257, 0.4605, 0.7563], ["Si", 0.8477, 0.2368, 0.3787], ["Si", 0.0275, 0.4341, 0.1881], ["O", 0.2417, 0.3893, 0.7292], ["Si", 0.2143, 0.1356, 0.5781], ["Si", 0.3624, 0.807, 0.4325], ["Al", 0.2144, 0.7444, 0.239], ["Si", 0.9941, 0.8634, 0.3753], ["Si", 0.9635, 0.4413, 0.9461], ["Si", 0.4785, 0.2176, 0.616], ["O", 0.1828, 0.1976, 0.8494], ["N", 0.9051, 0.6409, 0.7159], ["Al", 0.0266, 0.6831, 0.8084], ["Al", 0.4003, 0.608, 0.0735], ["Si", 0.0178, 0.1016, 0.2384], ["O", 0.6668, 0.3604, 0.1481], ["O", 0.9511, 0.1814, 0.8857], ["Si", 0.5475, 0.9788, 0.5401], ["Si", 0.3814, 0.1342, 0.4107], ["Al", 0.3387, 0.9611, 0.1985], ["N", 0.1467, 0.2597, 0.5106], ["O", 0.9509, 0.5066, 0.3008], ["O", 0.1355, 0.1438, 0.3053], ["Si", 0.5364, 0.1326, 0.2074], ["N", 0.9019, 0.1953, 0.2509], ["Al", 0.1166, 0.6466, 0.0181], ["N", 0.26, 0.7383, 0.5208], ["Si", 0.7967, 0.9746, 0.4709], ["O", 0.2928, 0.1302, 0.0555], ["Al", 0.0646, 0.1273, 0.7898], ["N", 0.8538, 0.8379, 0.4224], ["O", 0.8245, 0.971, 0.6205], ["N", 0.6457, 0.6766, 0.4032], ["Si", 0.7197, 0.4774, 0.9019], ["Si", 0.4033, 0.1656, 0.9767], ["O", 0.0716, 0.3961, 0.8684], ["Al", 0.8427, 0.137, 0.6302], ["Al", 0.6216, 0.6583, 0.0437], ["N", 0.2131, 0.6009, 0.3301], ["O", 0.7715, 0.1822, 0.7547], ["N", 0.4696, 0.8608, 0.5109], ["O", 0.5716, 0.2318, 0.3004], ["Si", 0.1313, 0.7821, 0.5754], ["O", 0.2128, 0.9297, 0.0963], ["O", 0.3445, 0.49, 0.1542], ["Si", 0.0229, 0.316, 0.5696], ["Si", 0.8289, 0.2457, 0.8648], ["N", 0.3293, 0.2685, 0.3864], ["O", 0.1484, 0.5922, 0.7892], ["N", 0.3866, 0.2896, 0.8924], ["O", 0.1051, 0.9962, 0.8804], ["Si", 0.2243, 0.4951, 0.221], ["Al", 0.5428, 0.7169, 0.5459], ["O", 0.0525, 0.6572, 0.5236], ["O", 0.9855, 0.5837, 0.9466], ["O", 0.991, 0.9748, 0.2957], ["N", 0.031, 0.1062, 0.0949], ["O", 0.4129, 0.0789, 0.2762], ["Si", 0.7193, 0.8866, 0.6815], ["O", 0.2766, 0.4902, 0.5235], ["O", 0.4974, 0.6684, 0.6849], ["Al", 0.1585, 0.0618, 0.0202], ["O", 0.4799, 0.4587, 0.7655], ["Si", 0.5421, 0.6131, 0.321], ["N", 0.1083, 0.5485, 0.1411], ["N", 0.4931, 0.1129, 0.5089], ["Si", 0.6281, 0.3606, 0.2833], ["O", 0.2811, 0.8533, 0.8847], ["N", 0.4933, 0.6244, 0.9437], ["O", 0.973, 0.2162, 0.6613], ["Si", 0.9553, 0.5729, 0.5991], ["N", 0.9297, 0.3373, 0.461], ["Si", 0.7167, 0.8718, 0.9288], ["O", 0.0752, 0.8791, 0.4885], ["N", 0.3011, 0.8548, 0.3095], ["Al", 0.9165, 0.2162, 0.0865], ["N", 0.6791, 0.5749, 0.794], ["N", 0.6504, 0.9973, 0.9297], ["Si", 0.7645, 0.6785, 0.7357], ["O", 0.551, 0.4712, 0.3178], ["O", 0.6612, 0.9566, 0.4551], ["N", 0.7141, 0.7513, 0.6058], ["N", 0.8287, 0.1203, 0.4697], ["N", 0.326, 0.2066, 0.6525], ["O", 0.4768, 0.3432, 0.5557], ["O", 0.1297, 0.0663, 0.6615], ["O", 0.7711, 0.2167, 0.0028], ["Si", 0.285, 0.2666, 0.7881], ["Al", 0.5651, 0.0632, 0.8097], ["N", 0.8525, 0.5774, 0.4869], ["Si", 0.8558, 0.4522, 0.4052], ["Al", 0.0538, 0.6159, 0.3632], ["O", 0.5263, 0.6441, 0.1783], ["Al", 0.3274, 0.3507, 0.5313], ["N", 0.0322, 0.45, 0.6359], ["N", 0.6007, 0.9711, 0.6795], ["Si", 0.6391, 0.2811, 0.0369], ["O", 0.729, 0.5535, 0.0187], ["N", 0.1435, 0.3758, 0.2683], ["Si", 0.2957, 0.6072, 0.4575], ["Si", 0.3116, 0.8438, 0.0223], ["Al", 0.5831, 0.9337, 0.072], ["O", 0.6159, 0.0216, 0.1938], ["N", 0.5208, 0.1954, 0.0718], ["Si", 0.1475, 0.8662, 0.8406], ["N", 0.7643, 0.8151, 0.8042], ["N", 0.8422, 0.3968, 0.8713]]}, "structure_after_r2scan": {"lattice_angstrom": [[11.914, 0.04, 0.125], [0.04, 11.43, -0.007], [0.125, -0.007, 11.2]], "sites_fractional": [["Si", 0.5089, 0.3363, 0.8273], ["N", 0.5484, 0.2171, 0.7418], ["N", 0.4292, 0.8955, 0.0749], ["O", 0.0764, 0.7726, 0.9356], ["N", 0.9496, 0.3751, 0.0812], ["O", 0.2765, 0.0579, 0.4802], ["N", 0.096, 0.801, 0.7144], ["Si", 0.1843, 0.2628, 0.3613], ["N", 0.7609, 0.3607, 0.3604], ["O", 0.0542, 0.7552, 0.2864], ["O", 0.4322, 0.0662, 0.8884], ["N", 0.4275, 0.6581, 0.411], ["N", 0.6169, 0.3651, 0.92], ["N", 0.6776, 0.8024, 0.0552], ["Si", 0.5273, 0.592, 0.7957], ["N", 0.27, 0.7055, 0.0684], ["Si", 0.7673, 0.7119, 0.4614], ["Si", 0.1206, 0.4608, 0.7655], ["Si", 0.8533, 0.2367, 0.3755], ["Si", 0.0349, 0.4301, 0.1812], ["O", 0.2342, 0.387, 0.7432], ["Si", 0.216, 0.137, 0.5856], ["Si", 0.3623, 0.8123, 0.4271], ["Al", 0.2179, 0.7517, 0.2289], ["Si", 0.9906, 0.8611, 0.3671], ["Si", 0.9503, 0.4454, 0.9471], ["Si", 0.4715, 0.2186, 0.6199], ["O", 0.1839, 0.191, 0.8714], ["N", 0.9026, 0.6448, 0.7155], ["Al", 0.0143, 0.6864, 0.8167], ["Al", 0.4037, 0.6072, 0.0712], ["Si", 0.0221, 0.1031, 0.2365], ["O", 0.6665, 0.3625, 0.1508], ["O", 0.9444, 0.1832, 0.8961], ["Si", 0.5479, 0.9798, 0.5372], ["Si", 0.3794, 0.1325, 0.4131], ["Al", 0.3372, 0.9727, 0.1852], ["N", 0.152, 0.2658, 0.5199], ["O", 0.9619, 0.5077, 0.2982], ["O", 0.1275, 0.142, 0.3191], ["Si", 0.5412, 0.1311, 0.2165], ["N", 0.9054, 0.1919, 0.2447], ["Al", 0.1317, 0.6349, 0.9962], ["N", 0.2568, 0.7433, 0.5157], ["Si", 0.7952, 0.9746, 0.4656], ["O", 0.3052, 0.1232, 0.0744], ["Al", 0.0628, 0.1292, 0.8009], ["N", 0.8521, 0.8372, 0.4142], ["O", 0.8207, 0.9696, 0.6203], ["N", 0.6441, 0.6769, 0.401], ["Si", 0.7148, 0.4769, 0.8991], ["Si", 0.4096, 0.166, 0.9872], ["O", 0.057, 0.3906, 0.8705], ["Al", 0.8472, 0.1345, 0.6302], ["Al", 0.6195, 0.6583, 0.0446], ["N", 0.2177, 0.6025, 0.3206], ["O", 0.7716, 0.1797, 0.7552], ["N", 0.4704, 0.8638, 0.5029], ["O", 0.582, 0.2291, 0.3104], ["Si", 0.1275, 0.7829, 0.5692], ["O", 0.2172, 0.929, 0.0858], ["O", 0.3489, 0.484, 0.1477], ["Si", 0.0246, 0.318, 0.5727], ["Si", 0.8239, 0.2463, 0.8665], ["N", 0.3251, 0.2657, 0.3858], ["O", 0.1445, 0.5899, 0.8208], ["N", 0.3852, 0.2917, 0.9029], ["O", 0.1009, 0.9938, 0.8821], ["Si", 0.2283, 0.4908, 0.211], ["Al", 0.5428, 0.7199, 0.5391], ["O", 0.0524, 0.6564, 0.5164], ["O", 0.9717, 0.5872, 0.9476], ["O", 0.9903, 0.973, 0.2851], ["N", 0.0499, 0.1176, 0.0926], ["O", 0.4178, 0.0786, 0.2781], ["Si", 0.7161, 0.8874, 0.6813], ["O", 0.2726, 0.4941, 0.5245], ["O", 0.4998, 0.6714, 0.6808], ["Al", 0.1718, 0.0698, 0.0131], ["O", 0.4789, 0.4607, 0.7672], ["Si", 0.5422, 0.6103, 0.3225], ["N", 0.1191, 0.5367, 0.1234], ["N", 0.4883, 0.1134, 0.5106], ["Si", 0.6357, 0.3595, 0.2914], ["O", 0.2773, 0.8528, 0.8712], ["N", 0.4983, 0.6282, 0.9423], ["O", 0.9726, 0.2164, 0.6655], ["Si", 0.9547, 0.5762, 0.5961], ["N", 0.9355, 0.3363, 0.46], ["Si", 0.7113, 0.872, 0.9323], ["O", 0.0677, 0.8795, 0.4836], ["N", 0.3023, 0.8619, 0.3019], ["Al", 0.9272, 0.2134, 0.0762], ["N", 0.6777, 0.5729, 0.7864], ["N", 0.6466, 0.9984, 0.9326], ["Si", 0.7642, 0.6788, 0.7335], ["O", 0.5558, 0.4678, 0.3285], ["O", 0.6631, 0.96, 0.4524], ["N", 0.7144, 0.7525, 0.6035], ["N", 0.8313, 0.1198, 0.4676], ["N", 0.3232, 0.2036, 0.6639], ["O", 0.4625, 0.3449, 0.5585], ["O", 0.1293, 0.07, 0.6689], ["O", 0.7669, 0.2155, 0.0046], ["Si", 0.2831, 0.2648, 0.8027], ["Al", 0.5631, 0.0632, 0.8117], ["N", 0.8513, 0.578, 0.4861], ["Si", 0.8635, 0.4527, 0.4024], ["Al", 0.0636, 0.6156, 0.3538], ["O", 0.5244, 0.6391, 0.178], ["Al", 0.3185, 0.3516, 0.5338], ["N", 0.0351, 0.4557, 0.6385], ["N", 0.5986, 0.9689, 0.6797], ["Si", 0.6402, 0.2801, 0.0396], ["O", 0.7253, 0.5542, 0.0182], ["N", 0.1473, 0.3729, 0.2648], ["Si", 0.2958, 0.61, 0.4529], ["Si", 0.3149, 0.8416, 0.0111], ["Al", 0.5771, 0.9297, 0.0762], ["O", 0.6129, 0.0153, 0.2007], ["N", 0.5247, 0.1956, 0.0783], ["Si", 0.1441, 0.8635, 0.8397], ["N", 0.7636, 0.8161, 0.8059], ["N", 0.8359, 0.3974, 0.869]]}, "run_times": ["r²SCAN and HSE06 on the channel in our DFT code, 2 runs (3 to 12 atoms): 8 to 30 s each on 16 vCPUs (AMD EPYC, Intel Xeon).", "melt, quench and vibrations of the glass with PET-MAD, 6 runs (124 atoms): 2,562 to 3,800 s each on 4 vCPUs (AMD EPYC).", "r²SCAN relaxation of the glass in our DFT code, 6 runs (124 atoms): 82 to 322 s each on 16 vCPUs (AMD EPYC, Intel Xeon).", "levels of the glass in our DFT code, once with HSE06 and twice with dielectric-dependent PBE0, 6 runs (124 atoms): 240 to 288 s each on 16 vCPUs (AMD EPYC).", "melt and quench of the film with PET-MAD, 16 runs (150 atoms): 2,241 to 3,450 s each on 4 vCPUs (AMD EPYC).", "relaxation of the sheet on the film with PET-MAD and D3, 16 runs (186 atoms): 435 to 943 s each on 4 vCPUs (AMD EPYC).", "r²SCAN+rVV10 relaxation of the stack in our DFT code, 16 runs (186 atoms): 49 to 140 s each on 16 vCPUs (AMD EPYC, Intel Xeon)."]}